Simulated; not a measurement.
{"formula": "Sr4Sn2Se9", "space_group": "Pbam", "property": "Bader charges", "method": {"name": "r²SCAN+rVV10, with Bader's analysis of the density", "program": "our DFT code", "known_error": "In our tests on over 100 crystals, our DFT code's and VASP's mean charges of an element differed by 0.01 e in the median, and by about 0.3 e at most, in perchlorates, where our DFT code's match a calculation with all the electrons."}, "notes": ["Sites are numbered by element in the order of the structure's list, and are given only where an element's atoms differ by 0.05 e or more.", "A Bader charge is not an oxidation state: in a salt it's usually smaller, and in an alloy it also counts how the atoms share the space.", "Our own script averages the atoms' charges, and gives any maximum of the density on a bond between two like atoms of a non-metal or metalloid to those atoms.", "The values leave out spin–orbit coupling."], "caution": "The crystal's structure or ground state is in some doubt; see the notes after the results.", "values": {"mean_charges_e": {"Sr": 1.52, "Sn": 1.3, "Se": -0.96}, "charges_of_unlike_sites_e": {"Se1": -0.94, "Se2": -0.76, "Se3": -1.09, "Se4": -1.05, "Se5": -0.74, "Se6": -1.05, "Se7": -1.02, "Se8": -1.01}, "mean_basin_volumes_Å3": {"Sr": 19.1, "Sn": 19.1, "Se": 33.5}}, "structure": {"cell": {"a": 12.022, "b": 16.105, "c": 8.594}, "sites": [["Sr", "8i", 0.1133, 0.3273, 0.2477], ["Sr", "8i", 0.2451, 0.5729, 0.2514], ["Sn", "4g", 0.0873, 0.8234, 0], ["Sn", "4h", 0.049, 0.8941, 0.5], ["Se", "4e", 0, 0, 0.273], ["Se", "4g", 0.0399, 0.5692, 0], ["Se", "4g", 0.125, 0.1799, 0], ["Se", "4g", 0.2403, 0.9313, 0], ["Se", "4h", 0.0364, 0.5705, 0.5], ["Se", "4h", 0.1344, 0.1863, 0.5], ["Se", "4h", 0.2447, 0.4269, 0.5], ["Se", "8i", 0.1285, 0.7522, 0.2583]], "relaxed_in": "r²SCAN+rVV10", "starting_structure": "a measured one from the Crystallography Open Database"}, "ground_state": {"method": "r²SCAN+rVV10", "program": "our DFT code", "energy_above_hull_meV_per_atom": 4, "magnetic_order": "none"}, "notes_on_the_results": {"notes": ["The remaining notes are on the crystal's structure and ground state.", "At its size, the gap in r²SCAN+rVV10 is typically 20 to 40% too narrow, by our tests, and can be under half the real one."]}, "run_times": {"this_property": ["Our DFT code, r²SCAN+rVV10 single point with Bader charges (60 atoms, 45 k-points): 3.0 min on 16 vCPUs (Intel Xeon)."]}}